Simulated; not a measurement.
{"formula": "Ni14RuGe", "space_group": "Amm2", "property": "relaxed structure and formation energy", "method": {"name": "r²SCAN", "program": "dft", "known_error": "On magnetic metals in our tests, it missed measured formation enthalpies by 0.08 eV per atom and volumes by 2% on average. Its competing phases and elements may have used any of our builds. Put on one zero, their energies agreed within 0.13 meV per atom in nine of ten, but about one magnetic run in fifty ended in another state."}, "notes": ["A learned potential took the relaxation's first steps, and DFT finished it. No distortion of lower symmetry was looked for, except any that an order of spins or orbitals brings, so the crystal may be unstable against one.", "The hull is built from a list of measured and predicted phases of these elements, in the same method. Most of those were relaxed by a learned potential and then loosely by DFT, which in a few left the potential's cell as it was.", "In our tests the cohesive energies of 22 transition metals missed by 0.4 eV per atom on average, and a compound carries its elements' errors in proportion.", "The states at the Fermi level are averaged over about 0.1 eV.", "A label such as Ni1 counts that element's sites, in the structure's order.", "The formation energy is relative to ferromagnetic fcc Ni, hcp Ru and diamond Ge.", "Our list of phases has no other structure of this formula, so none was compared.", "The calculation leaves out spin–orbit coupling, which is strong on Ru, and can change or remove the moments, and with them the order and any gap.", "r²SCAN can give a metal moments that are too large, or that the real one lacks, and can choose the wrong order."], "structure": {"cell": {"a": 8.145, "b": 4.955, "c": 8.687}, "sites": [["Ni", "2a", 0, 0, 0], ["Ni", "2a", 0, 0, 0.5001], ["Ni", "4c", 0.2448, 0, 0.165], ["Ni", "4c", 0.2482, 0, 0.6663], ["Ni", "4d", 0, 0.2494, 0.7489], ["Ni", "4e", 0.5, 0.2476, 0.079], ["Ni", "8f", 0.2452, 0.2501, 0.4168], ["Ru", "2b", 0.5, 0, 0.328], ["Ge", "2b", 0.5, 0, 0.8292]], "relaxed_in": "r²SCAN", "before_relaxation": {"source": "a calculated one from the Alexandria database", "space_group": "Amm2", "cell": {"a": 8.229, "b": 5.008, "c": 8.78}, "sites": [["Ni", "2a", 0, 0, 0], ["Ni", "2a", 0, 0, 0.5001], ["Ni", "4c", 0.2452, 0, 0.1652], ["Ni", "4c", 0.2481, 0, 0.6654], ["Ni", "4d", 0, 0.249, 0.75], ["Ni", "4e", 0.5, 0.2477, 0.0799], ["Ni", "8f", 0.2453, 0.2496, 0.4166], ["Ru", "2b", 0.5, 0, 0.3289], ["Ge", "2b", 0.5, 0, 0.8296]]}}, "values": {"formation_energy_eV_per_atom": 0.005, "energy_above_hull_meV_per_atom": 66, "cohesive_energy_eV_per_atom": 4.7, "band_gap_eV": 0.0, "states_at_fermi_level_per_eV_per_atom": 1.11, "unenhanced_sommerfeld_coefficient_mJ_per_K2_per_mol_of_atoms": 2.61, "density_g_per_cm3": 9.43, "volume_Å3_per_atom": 10.96, "magnetic_order": "ferromagnetic", "kind_of_order_is_decided_in_this_method": true, "net_moment_μB_per_formula_unit": 10.29, "dimensions_of_bonding": 3, "is_polar": true, "nearest_neighbours_Å": {"Ni–Ni": 2.45, "Ru–Ge": 2.48}, "neighbours": {"Ni1, Ni2 and Ni5": "12 Ni at 2.46 to 2.51 Å [anticuboctahedron]", "Ni3": "11 Ni at 2.46 to 2.53 Å and 1 Ru at 2.52 Å [cuboctahedron]", "Ni4": "11 Ni (5 at 2.48, 4 at 2.50 and 2 at 2.52 Å) and 1 Ge at 2.49 Å [cuboctahedron]", "Ni6": "8 Ni at 2.45 to 2.53 Å, 2 Ru at 2.49 and 2.51 Å and 2 Ge at 2.49 and 2.51 Å [anticuboctahedron]", "Ni7": "10 Ni at 2.46 to 2.51 Å, 1 Ge at 2.53 Å and 1 Ru at 2.54 Å [cuboctahedron]", "Ru": "2 Ge at 2.48 Å and 10 Ni at 2.49 to 2.54 Å [anticuboctahedron]", "Ge": "2 Ru at 2.48 Å and 10 Ni (4 at 2.49, 2 at 2.51 and 4 at 2.53 Å) [anticuboctahedron]"}, "lowest_mixture_of_other_formulas": [{"formula": "Ni", "share_of_atoms": 0.688}, {"formula": "Ni3Ge", "space_group": "Pm-3m", "share_of_atoms": 0.25, "formation_energy_eV_per_atom": -0.244, "structure_is_from": "the Materials Project"}, {"formula": "Ru", "share_of_atoms": 0.062}], "energy_above_that_mixture_meV_per_atom": 66}, "run_times": {"relaxation_and_ground_state": ["The learned potential PET-OMat, first guess at the structure, which DFT may not use (16 atoms): 7 s on 4 vCPUs (Intel Xeon).", "r²SCAN single point, 2 runs (16 atoms): 58 s (48 k-points, spin-polarised) and 68 s (256 k-points, light settings) on 4 vCPUs (Intel Xeon).", "r²SCAN single point, 14 runs (16 atoms): from 16 s (256 k-points, spin-polarised, light settings) to 2.9 min (1,296 k-points, spin-polarised) on 16 vCPUs, summing to 13 min.", "r²SCAN relaxation, 2 runs (16 atoms): 30 s (256 k-points, 6 steps) and 74 s (240 k-points, spin-polarised, 5 steps) on 16 vCPUs (Intel Xeon).", "r²SCAN single point with band energies (16 atoms, 1,296 k-points, bands at 223 k-points, spin-polarised): 3.0 min on 16 vCPUs (Intel Xeon).", "Together these used 4.8 vCPU-hours."]}}